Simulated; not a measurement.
{"formula": "MgS", "space_group": "F-43m", "property": "point defect", "of": {"defect": "F on S's site"}, "method": {"name": "DD-RSH-CAM supercell at one k-point, with the atoms held where r²SCAN left them after a search in PBEsol, and corrected for its size", "program": "VASP 6.6.1, with our DFT code for the band gap and the permittivities, and pydefect 0.10.1 for the correction", "known_error": "Seventeen donors' levels were 0.19 eV from measured ones on average, but the six deeper than 0.1 eV were 0.4 off and the worst 1.7."}, "notes": ["VASP then ran DD-RSH-CAM on four of the defect's structures and on the perfect cell, with the atoms held. Those are the states that were stable in r²SCAN or might become so, and the hybrid hasn't tested any other charge. The valence-band top is the perfect cell's highest level, moved by r²SCAN's step from its k-point to the true top, and the gap of 5.6 eV is DD-RSH-CAM's by our DFT code. DD-RSH-CAM's share of exact exchange falls from 100% at short range to 27% at long range, which is the inverse of the crystal's electronic permittivity, and is half way between at 0.4 Å.", "The remaining notes are on the crystal's structure and ground state.", "The gap in r²SCAN is typically 20 to 30% too narrow, by our tests."], "caution": "Some of these results are doubtful; see the notes after them.", "structure": {"cell": {"a": 5.663}, "sites": [["Mg", "4a", 0, 0, 0], ["S", "4c", 0.25, 0.25, 0.25]], "relaxed_in": "r²SCAN", "starting_structure": "a calculated one from the Open Quantum Materials Database"}, "values": {"host_band_gap_eV": 5.6, "stable_charges": [1, 0, -1], "transition_levels": [{"charges": "+1/0", "above_valence_band_eV": 4.36, "below_conduction_band_eV": 1.24}, {"charges": "0/-1", "above_valence_band_eV": 4.44, "below_conduction_band_eV": 1.16}]}, "ground_state": {"method": "r²SCAN", "program": "our DFT code", "energy_above_hull_meV_per_atom": 31, "magnetic_order": "none"}, "notes_on_the_results": {"notes": ["Charges from +1 to −3 were calculated, in a supercell of 54 atoms whose images lie 12.0 Å apart. There, at one mean-value k-point, away from Γ, VASP relaxed 19 defect structures with PBEsol, and then, with r²SCAN, the best at each charge that the defect held. A relaxation stops, often at its first step in the second functional, once it is predicted to gain under 4 meV more in the first or 8 meV in the second, and that gain is counted. One that runs out of steps may have up to 50 meV left. The size correction (after Kumagai and Oba) uses a static permittivity of 6.2.", "As the Fermi level rises through the gap, the defect's charge goes from +1 to 0, then −1. (+1/0) lies 4.36 eV above the valence-band top and 1.24 eV below the conduction-band bottom. (0/−1) lies 4.44 eV above the valence-band top and 1.16 eV below the conduction-band bottom.", "Counting from the valence-band top, the study from r²SCAN's energies, in HSE06's gap of 4.5 eV, has (+1/0) at 3.59 eV; (0/−1) at 3.77 eV. That puts (+1/0) 0.94 eV and (0/−1) 0.75 eV below HSE06's conduction-band bottom.", "At a charge of +1, it has 3 Mg at 2.16 Å, where S had 4 Mg at 2.45 Å (of which 1 Mg is now 3.64 Å away), and lies 0.5 Å off the site. At a charge of 0, with one unpaired electron and 37% of the atoms' spin on one Mg and one F, it has 3 Mg at 2.10 Å, where S had 4 Mg at 2.45 Å (of which 1 Mg is now 3.32 Å away), and lies 0.8 Å off the site. At a charge of −1, it has 3 Mg at 1.99 to 2.29 Å, where S had 4 Mg at 2.45 Å (of which 2 Mg are now 4.00 to 4.08 Å away), and lies 2.4 Å off the site.", "At a charge of −1 it has moved so far that it is really an interstitial beside a vacancy. Only the nearest neighbours are listed, so longer bonds may be left out.", "The charge 0 is stable by only 0.04 eV, which is within this method's error, so it may not be stable at all.", "The remaining notes are on the crystal's structure and ground state.", "The crystal lies 31 meV per atom above another structure of this formula, a measured one (COD 9008672) in space group Fm-3m."]}, "run_times": {"this_property": ["Our DFT code, r²SCAN DFPT permittivity and Born charges with their ground state (2 atoms, 6×6×6 k-mesh, further k-points of its own for the field's response): 6 s on 4 vCPUs (Intel Xeon Platinum 8488C).", "Our DFT code, RPA@r²SCAN dielectric matrix at one q-point with its ground state (2 atoms, 2×2×2 k-mesh, 407 empty bands, 150 eV screening cutoff): 2 s on 4 vCPUs (AMD EPYC).", "Our DFT code, DD-RSH-CAM single point (2 atoms, 5×5×5 k-mesh): 3 s on 16 vCPUs (AMD EPYC).", "Our DFT code, DD-RSH-CAM's screened stand-in single point with band energies (2 atoms, 5×5×5 k-mesh, bands at 2 k-points): 5 s on 16 vCPUs (AMD EPYC).", "Our DFT code, r²SCAN single point (2 atoms, 6×6×6 k-mesh): 3 s on 4 vCPUs (Intel Xeon Platinum 8488C).", "Our DFT code, HSE06 single point with band energies (2 atoms, 5×5×5 k-mesh, bands at 2 k-points): 6 s on 16 vCPUs (AMD EPYC).", "Our DFT code, r²SCAN single point with band energies (2 atoms, 7×7×7 k-mesh, bands at 4 k-points): 3 s on 4 vCPUs (AMD EPYC 9R45).", "Our DFT code, r²SCAN DFPT Γ-point phonons, permittivity and Born charges with their ground state (2 atoms, 6×6×6 k-mesh, further k-points of its own for the field's response): 6 s on 4 vCPUs (Intel Xeon 6975P-C).", "pydefect, finite-size charge corrections, 22 runs: 2 to 3 s each on 4 vCPUs (AMD EPYC), summing to 45 s.", "Its runs, timed or not, include those on the perfect crystal, and the semilocal search for the defect's structures."]}}